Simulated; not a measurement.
{"formula": "Fe2CoGe", "space_group": "F-43m", "property": "dilute substitutional solute", "of": {"solute": "As"}, "method": {"name": "r²SCAN supercell, relaxed in a fixed cell and corrected for its strain", "program": "dft", "known_error": "In pure non-magnetic metals, plain r²SCAN missed 22 measured heats of solution by 0.13 eV on average and up to 0.5, 32 changes of volume by 0.6 Å³ and up to 3.8, with transition metals' the worst, and 18 bindings with a vacancy by 0.07 eV and up to 0.2, and all three heats at saturation were 0.3 to 0.7 eV too high; no compound was checked; no magnet was checked in this functional."}, "notes": ["One atom of As took the place of one of Ge or Fe or Co in a ferromagnetic supercell of 64 atoms that repeats every 9.9 Å, and the atoms were relaxed in the fixed cell. Each of four unlike sites was calculated.", "An element's sites are numbered in the order in which the structure lists them.", "The remaining notes are on the crystal's structure and ground state.", "r²SCAN puts the magnetic metals Cr, Fe and Co too low in energy beside many of their compounds, so one that has been made can seem unstable, most of all where that element is among its competing phases.", "r²SCAN can give a metal moments that are too large, or that the real one lacks, and can choose the wrong order."], "structure": {"cell": {"a": 5.692}, "sites": [["Fe", "4a", 0, 0, 0], ["Fe", "4c", 0.25, 0.25, 0.25], ["Co", "4b", 0.5, 0.5, 0.5], ["Ge", "4d", 0.75, 0.75, 0.75]], "relaxed_in": "r²SCAN", "starting_structure": "a calculated one from the Materials Cloud three-dimensional crystals database, as copied in the data set Massive Atomic Diversity"}, "values": {"replaces": "Ge", "heat_of_solution_from_its_element_eV": 0.2, "chemical_potential_of_the_replaced_atom_for_that_heat_from_its_element_eV": -0.03, "heat_of_solution_at_saturation_eV": 0.46, "change_of_volume_Å3_per_solute_atom": -0.3}, "ground_state": {"method": "r²SCAN", "program": "dft", "energy_above_hull_meV_per_atom": 47, "magnetic_order": "ferromagnetic"}, "notes_on_the_results": {"notes": ["Its heat of solution on Ge is 0.20 eV, counted from black As (space group Cmce, not its usual form). By these energies the host lies above a mixture of other phases, and so can't grow in equilibrium. The conditions that those would set stand in for its growth, and of them the one that favours the solute most is taken, with a chemical potential, counted from the element at 0 K, of −0.03 eV for Ge, in equilibrium with solid Fe₃Ge from the Materials Project, solid Co₂FeGe from the Materials Project and solid Fe₉Co₇ from the Materials Project. The heat would be 1.46 eV on Fe2, 1.60 eV on Co and 1.78 eV on Fe1, in the growth that favours each. At saturation the heat on Ge is 0.46 eV, with chemical potentials, counted from the elements at 0 K, of −0.26 eV for As and −0.03 eV for Ge, in equilibrium with solid Fe₃Ge from the Materials Project, solid Co₂FeGe from the Materials Project, solid CoAs₃ from the Materials Project and solid Fe₉Co₇ from the Materials Project. The higher the heat at saturation, the less dissolves. The host lies 47 meV per atom above its competing phases of other formulas, and is taken as level with them for the chemical potentials, which is a convention: setting them by the host and some of those phases could move a heat by many times that much.", "With the As on Ge, relaxing moves the nearest atoms: 10 Fe by under 0.01 Å on average; 4 Co by 0.01 Å inwards. The As stays on the site, and as nearest neighbours has 10 Fe at 2.44 to 2.87 Å and 4 Co at 2.46 Å. By the cell's stress and the host's bulk modulus, each atom of As would shrink the crystal by 0.3 Å³, or 3% of a mean atom's volume. The As has next to no moment. It changes the crystal's net moment by −0.31 μB.", "On Fe2 the As would change the volume by +1.6 Å³, and has 4 Fe at 2.40 Å, 4 Co at 2.44 Å and 6 Ge at 2.94 Å. On Co it would change the volume by +10.7 Å³, and has 10 Fe at 2.48 to 2.79 Å and 4 Ge at 2.70 Å. On Fe1 it would change the volume by +8.9 Å³, and has 4 Fe at 2.47 Å, 4 Ge at 2.69 Å and 6 Co at 2.81 Å.", "No site between the atoms was calculated. Each cell was relaxed again after the As had been pushed 0.3 Å off its place, so that no symmetry could hold it. That gained no more than 0.02 eV. A lower form may still have been missed. Zero-point motion and the entropy of vibrations are left out."]}, "run_times": {"this_property": ["Choice of a supercell: 3 s on 16 vCPUs (AMD EPYC).", "r²SCAN single point (4 atoms, 3,456 k-points, spin-polarised): 16 s on 4 vCPUs (AMD EPYC).", "r²SCAN single point, 2 runs (4 atoms, 3,456 k-points, spin-polarised): 17 s each on 4 vCPUs (AMD EPYC).", "r²SCAN single point, 4 runs (64 atoms, 6×6×6 k-mesh, spin-polarised): 2.3 to 2.5 min each on 16 vCPUs (AMD EPYC), summing to 9.6 min.", "r²SCAN relaxation in a fixed cell, 12 runs (64 atoms, 3×3×3 k-mesh, spin-polarised): from 44 s (3 steps) to 4.8 min (5 steps) on 16 vCPUs (AMD EPYC), summing to 26 min.", "Together these used 9.5 vCPU-hours.", "Its runs, timed or not, include those on the perfect crystal, but not any shared ones behind its elements' energies and its competing phases."]}}